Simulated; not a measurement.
{"formula": "Ta3Sn", "space_group": "Pm-3n", "property": "electric field gradients and quadrupole couplings", "method": {"name": "r²SCAN", "program": "dft", "known_error": "In our tests on 74 crystals, 83 quadrupole couplings of various elements lay typically 10% from the measured ones, and within 25% four times in five, though small ones can be far off."}, "notes": ["The gradients are for atoms at rest. Vzz is the tensor's principal value of largest size. A coupling is the size of eQVzz/h, for the isotope's tabulated quadrupole moment Q (Stone, IAEA, INDC(NDS)-0833, 2021).", "Spin–orbit coupling is left out, which can move the gradients at and beside Ta and Sn. In our tests it moved some heavy elements' by next to nothing, and Bi's in Bi₂Se₃ by over half."], "structure": {"cell": {"a": 5.293}, "sites": [["Ta", "6c", 0.25, 0, 0.5], ["Sn", "2a", 0, 0, 0]], "relaxed_in": "r²SCAN", "starting_structure": "a measured one from the Crystallography Open Database"}, "values": {"sites": {"Ta": {"Vzz_1e21_V_per_m2": -3.37, "asymmetry": 0.0, "Vzz_axis": "along ⟨100⟩ (towards a neighbouring Ta)", "isotope": "181Ta", "quadrupole_coupling_size_MHz": 259, "highest_NQR_line_MHz": 55.4}, "Sn": {"Vzz_1e21_V_per_m2": 0.0}}}, "ground_state": {"method": "r²SCAN", "program": "dft", "energy_above_hull_meV_per_atom": 0, "magnetic_order": "none"}, "notes_on_the_results": {"notes": ["By Löwdin's projections, Ta's d orbitals hold 4.16 electrons, and dxy + dx²−y² − (dxz + dyz)/2 − dz² is −0.08, with z along the axis of Vzz. These counts move charge from anions to cations, so they compare only between sites with like neighbours, and to about 0.03 electron. A positive imbalance makes Vzz more positive, but uneven p orbitals, which aren't counted, often outweigh it."]}, "run_times": {"this_property": ["r²SCAN single point with electric field gradients, 2 runs (8 atoms): 6 s (1,372 k-points) and 13 s (2,916 k-points) on 4 vCPUs (AMD EPYC).", "r²SCAN single point (8 atoms, 686 k-points): 9 s on 4 vCPUs (AMD EPYC).", "Together these used 1.9 vCPU-minutes."]}}